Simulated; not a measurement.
{"formula": "Bi11O16(PO4)", "space_group": "P1", "property": "spin–orbit splittings at the band edges", "method": {"name": "r²SCAN with spin–orbit coupling", "program": "dft", "known_error": "In our tests on 11 semiconductors with no atom heavier than tellurium, r²SCAN's split-off energies were typically 5% under the measured ones (in Carrier and Wei, arXiv:cond-mat/0403409), while its gaps are usually too narrow, and its spin splittings have had only one test against measurement (Sakano et al., arXiv:1205.3005)."}, "notes": ["The bands, and so the gap, were made self-consistent with spin–orbit coupling, with no atom moved.", "Coordinates of k are in the reciprocal axes of the conventional cell.", "The remaining notes are on the crystal's structure and ground state.", "The gap in r²SCAN is typically 20 to 30% too narrow, by our tests."], "caution": "The crystal's structure or ground state is in some doubt; see the notes after the results.", "structure": {"cell": {"a": 8.931, "b": 8.895, "c": 8.702, "alpha": 109.94, "beta": 109.32, "gamma": 107.7}, "sites": [["Bi", "1a", 0, 0, 0], ["Bi", "1a", -0.0294, 0.4517, 0.1477], ["Bi", "1a", 0.2989, 0.794, 0.0704], ["Bi", "1a", 0.3841, 0.1803, 0.5112], ["Bi", "1a", 0.4128, 0.4493, 0.2711], ["Bi", "1a", 0.4685, 0.1382, 0.8995], ["Bi", "1a", 0.632, 0.9368, 0.5653], ["Bi", "1a", 0.6336, 0.632, 0.9285], ["Bi", "1a", 0.7802, 0.1137, 0.2935], ["Bi", "1a", 0.8839, 0.5546, 0.6445], ["Bi", "1a", 0.935, 0.8006, 0.4237], ["P", "1a", 0.1592, 0.2989, 0.7527], ["O", "1a", 0.1708, 0.2305, 0.5638], ["O", "1a", 0.1401, 0.7916, 0.8263], ["O", "1a", 0.1989, 0.1814, 0.8401], ["O", "1a", 0.1367, 0.3125, 0.1983], ["O", "1a", 0.2302, 0.0268, 0.2115], ["O", "1a", 0.2985, 0.5001, 0.8931], ["O", "1a", 0.3574, 0.9814, 0.6026], ["O", "1a", 0.3976, 0.6869, 0.3682], ["O", "1a", 0.497, 0.4245, 0.5189], ["O", "1a", 0.5144, 0.9451, 0.053], ["O", "1a", 0.5538, 0.0882, 0.4372], ["O", "1a", 0.5559, 0.336, 0.8014], ["O", "1a", 0.7209, 0.8975, 0.3625], ["O", "1a", 0.7474, 0.5858, 0.1489], ["O", "1a", 0.78, 0.7114, 0.5453], ["O", "1a", 0.7567, 0.1936, 0.023], ["O", "1a", 0.8691, 0.6828, 0.8964], ["O", "1a", 0.8655, 0.9461, 0.1493], ["O", "1a", 0.9683, 0.2717, 0.6962], ["O", "1a", 0.9771, 0.5529, 0.4062]], "relaxed_in": "r²SCAN", "starting_structure": "a calculated one from the Materials Project"}, "values": {"r²SCAN_gap_without_the_coupling_eV": 1.51, "r²SCAN_gap_with_the_coupling_eV": 1.48, "valence_top_at": "near k = (0.12, −0.42, 0.54)", "conduction_bottom_at": "near k = (0.37, 0.27, −0.31)", "valence_spin_splitting_meV": 6, "conduction_spin_splitting_meV": 32}, "ground_state": {"method": "r²SCAN", "program": "dft", "energy_above_hull_meV_per_atom": 65, "magnetic_order": "none", "kind_of_order_is_decided_in_this_method": false}, "notes_on_the_results": {"notes": ["Without the coupling, neither edge is a threefold level that lies clear of the other bands, so no split-off energy is given.", "Spins at the valence edge: the band's two branches lie 6.0 meV apart. The edge lies 0.176 Å⁻¹ from the zone-boundary point k = (0, 0.5, −0.5), where time reversal makes them meet, and 19 meV higher than the band there. That is more than the splitting, so the edge has been moved by something else, and no linear coefficient describes it. Close to that point the band's branches part by 2αk, with α of 0.07 eV Å roughly along [3 −1 1], under 0.05 roughly along [3 3 −2], and next to nothing at right angles to both, which doesn't count as the edge's.", "Spins at the conduction edge: the band's two branches lie 32 meV apart, with their spins roughly along [1 3 −1]. The edge is a valley away from the k-points at which time reversal makes them meet, so it has no linear coefficient. Of such points the band comes nearest to the edge at the zone-boundary point k = (0.5, 0.5, −0.5), 19 meV higher, near which its branches part by 2αk, with α of 0.14 eV Å roughly along [0 3 2], 0.09 roughly along [3 2 −1], and next to nothing at right angles to both.", "The remaining notes are on the crystal's structure and ground state.", "The crystal's relaxation moved far from the starting structure.", "A rougher run with a net moment of 2 μB held in the primitive cell lay 19.3 meV per atom lower, so a state with moments probably lies lower."]}, "run_times": {"this_property": ["r²SCAN+SOC single point with band energies (32 atoms, 3×3×3 k-mesh, with a search for the band edges over many further k-points): 5.2 min on 16 vCPUs (Intel Xeon)."]}}